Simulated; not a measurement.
{"formula": "KCdCrF6", "space_group": "P-31c", "property": "refractive index and optical absorption", "method": {"name": "r²SCAN+U by independent particles, moved to HSE06's gap, without excitons, local fields, phonons or spin–orbit coupling", "program": "dft", "known_error": "We have no test on magnets, and in our tests on 54 other crystals with direct gaps over 1.2 eV, it missed the refractive index measured below the gap by 3% on average."}, "notes": ["In a magnet one shift for all transitions is crude, and those within an ion's own shell, which colour many such crystals, are missing.", "The onsets share the error of HSE06's gap. In our tests on 44 magnetic insulators of 3d metals, HSE06 missed the measured gap, mostly an edge of absorption, by 0.7 eV on average, and was usually too wide.", "The remaining notes are on the crystal's structure and ground state.", "In our tests on five chlorides and bromides, the gap in r²SCAN with a U was up to 1.5 eV too narrow. We have tested no fluoride, whose gap may be several eV too narrow.", "r²SCAN+U can choose the wrong magnetic order, or give one to a crystal that really has none."], "caution": "Some of these results are doubtful; see the notes after them.", "values": {"refractive_index_at_long_wavelengths": 1.45, "electronic_permittivity": 2.1, "refractive_index_at_589_nm": 1.46, "refractive_index_at_589_nm_by_polarisation": {"across c": 1.47, "along c": 1.44}, "birefringence_at_long_wavelengths": 0.028, "birefringence_at_589_nm": 0.03, "abbe_number": 69, "onset_of_direct_absorption_at_1_per_μm_eV": 5.82, "onset_above_band_gap_eV": 0.19, "onset_of_direct_absorption_at_10_per_μm_eV": 8.37, "direct_absorption_at_589_nm_per_μm": 0, "efficiency_of_an_ideal_solar_cell_0.5_μm_thick_by_direct_absorption_percent": 0.0}, "structure": {"cell": {"a": 5.608, "c": 10.87}, "sites": [["K", "2b", 0, 0, 0], ["Cd", "2c", "1/3", "2/3", 0.25], ["Cr", "2d", "2/3", "1/3", 0.25], ["F", "12i", 0.0422, 0.3916, 0.651]], "relaxed_in": "r²SCAN+U (U = 1 eV on Cr)", "starting_structure": "a calculated one from the Alexandria database"}, "ground_state": {"method": "r²SCAN+U", "program": "dft", "energy_above_hull_meV_per_atom": 24, "magnetic_order": "ferromagnetic", "kind_of_order_is_decided_in_this_method": false}, "notes_on_the_results": {"notes": ["Every transition is moved up by 1.55 eV, which makes the least direct gap 5.71 eV, as in HSE06. The band gap in HSE06 is 5.63 eV, and without a phonon or the flip of a spin nothing is absorbed between the two.", "The transition across r²SCAN+U's least direct gap, at Γ, is weak: its Kane energy 2|p|²/m is 0.02 eV, as a mean over polarisations (0.03 across c and 0.00 along c). That is summed over the 2 transitions within about 0.03 eV of the lowest. The first transition at that point whose mean Kane energy is 1 eV or more lies 2.58 eV higher.", "Some polarisation reaches 1 per μm at 5.81 eV, but from 6.08 to 6.58 eV none does, and only at 7.83 eV do they all. By axis, it is first reached at 5.81 eV across c and 7.83 eV along c. In between, the strongest absorption falls back to 0.04 per μm, at 7.50 eV.", "Up to 13 eV, the mean ε₂, smoothed by 0.1 eV, has peaks of 2.3 at 8.8 eV, 3.2 at 9.5 eV, 1.5 at 10.8 eV and 0.77 at 12.3 eV.", "A weaker band lies below the main absorption, and the onset at 1 per μm may be either's.", "The remaining notes are on the crystal's structure and ground state.", "The magnetic order is undecided, since the lowest states are too close to rank with confidence."]}, "run_times": {"this_property": ["HSE06 single point with band energies (18 atoms, 32 k-points, bands at 3 k-points, spin-polarised): 2.6 min on 16 vCPUs (Intel Xeon).", "r²SCAN+U single point with independent-particle optics (18 atoms, 196 k-points, 159 bands, k·p interpolation between the k-points, spin-polarised): 1.8 min on 16 vCPUs (Intel Xeon).", "r²SCAN+U single point with independent-particle optics (18 atoms, 196 k-points, 1 k-point for the optics, 44 empty bands, spin-polarised): 50 s on 16 vCPUs (Intel Xeon).", "Together these used 84 vCPU-minutes."]}}